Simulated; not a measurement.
{"material": "amorphous SiO₂/largely crystalline HfO₂ with an oxide layer of W", "family": "dipole layers between amorphous silica and largely crystalline hafnia", "design": {"dopant": "W", "codopant": null, "share": 50}, "added_cations_1e14_per_cm2": {"W": 7.26}, "method": "Learned potentials made this structure. NEP89 quenched the two films, and PET-MAD relaxed them, and then, with every mass set to 25 u, melted the middle of the stack at 5000 K, held it at 3200 K for 4.5 ps, cooled it to 1400 K in 9 ps and then to 100 K, and relaxed it. r²SCAN at 500 eV (PAW, Γ point, dipole correction) then relaxed it for up to 12 steps, towards 0.12 eV/Å. Atoms tagged 0 stayed where the potentials put them, and those tagged 2 moved as one body. The undoped stacks' and crystalline oxides' values were calculated beforehand in the DFT code, with the same PAW files. A threshold shift is the vacuum step of a blank, which is the same stack with a layer of HfO₂, less this stack's.", "check_against_measurements": "This method missed its check: for six elements, differences between mean shifts were 0.32 V off, where 0.25 was allowed and predicting no change gives 0.44. That supports a large change's direction, and not its size. The other quantities are unchecked. No measured shift was compared for W.", "limits": "There is no silicon channel, gate metal or fixed charge, and the layer was put at the interface by hand. The potentials have no explicit long-range electrostatics. PET-MAD's energies favour large dipoles more than r²SCAN's do, so it probably exaggerates differences between layers. The slab's free faces can set its gap. The melt's height is fixed by an assumed volume for each oxide, which the added thickness mostly repeats.", "note": "This is one small glass. Its step scatters from glass to glass by 0.6 to 1.2 V, depending on the layer, so only the mean of many is a prediction. A state's shares are as the DFT code divides it among the atoms, and another division would give other shares.", "zero_of_the_shifts": "The blank only adds HfO₂ to HfO₂, which should shift nothing, yet its vacuum step lies 0.26 ± 0.05 V from that of the stack with no layer, for an unknown cause. So the zero of these shifts is unsure by about that much, and those from the blank were mostly more negative than the measured ones. This layer's mean shift is negative from the blank and positive from the stack with no layer, so the calculation doesn't show which way it moves a threshold.", "threshold_shift_of_all_cells_V": {"mean": -0.239, "standard_error": 0.08, "cells": 127, "mean_from_the_stack_with_no_layer": 0.022}, "r2SCAN": {"vacuum_step_hafnia_less_silica_eV": -1.052, "slab_gap_eV": 2.575, "highest_filled_state_shares": {"Si": 0.0, "O": 0.94, "Hf": 0.06, "W": 0.0}, "lowest_empty_state_shares": {"Si": 0.0, "O": 0.37, "Hf": 0.04, "W": 0.59}, "threshold_shift_V": -0.78, "largest_force_left_eV_per_angstrom": 0.55, "dopants": {"W": {"effective_coordination_number": 4.77, "oxygen_bond_angstrom": 1.852, "share_of_its_oxygens_on_Si": 0.09, "share_of_its_oxygens_on_Hf": 0.61}}, "Si_O_Si_bridges": 46, "oxygens_on_one_Si": 4, "O_O_bonds": 0}, "structure_from_the_learned_potentials": {"cell_angstrom": [10.5, 10.5, 31.0], "elements": "Si O O O O Si O Si O O O O O O O O Si O O O O Si Si O Si Si Si Si O O O O O O O O O Si O O O Si Si O O O Si O Si Si Si Si O O Si O O O O O O O Si Si O O Si Si O Si O O Hf O O O Hf O O Hf O Hf Hf Hf O O O Hf Hf Hf O O O O O O O O O O O Hf O Hf Hf O O O Hf Hf O Hf O Hf O O O O O Hf Hf O O O O O Hf O O O O Hf Hf O Hf O O O O O O O Hf Hf W W W O O W W O O O O O O O O O O O O O O O O O O W O O W W O O", "tags": "11111001100110100000000001110111011111111100100110011011011010110000000121211111112121121212121212212222112111111121222221222111221221112222122211111111111111111111111111111111", "positions_angstrom": [[1.725, 9.479, 11.515], [6.137, 3.517, 11.356], [8.597, 10.365, 13.008], [2.452, 8.012, 11.319], [4.137, 0.338, 10.44], [8.188, 0.898, 6.968], [1.486, 5.811, 5.319], [3.693, 1.056, 11.833], [0.606, 6.378, 12.16], [5.612, 6.841, 7.315], [10.018, 4.666, 8.578], [8.551, 3.568, 10.379], [5.6, 3.837, 13.934], [2.063, 1.444, 7.939], [8.743, 9.143, 10.581], [3.98, 1.221, 5.99], [5.26, 0.381, 6.561], [0.76, 6.857, 7.634], [5.217, 0.581, 8.161], [10.128, 4.132, 6.072], [8.543, 2.496, 7.294], [6.962, 6.324, 8.114], [1.515, 7.2, 6.228], [6.756, 0.891, 6.156], [4.861, 9.972, 9.27], [1.95, 6.468, 11.251], [9.954, 2.752, 10.615], [8.912, 1.44, 13.257], [9.312, 0.175, 5.994], [2.851, 2.463, 11.771], [7.608, 5.621, 11.85], [2.856, 5.173, 11.705], [3.102, 7.544, 6.442], [0.293, 9.217, 12.21], [5.012, 1.488, 12.678], [2.663, 10.438, 12.459], [6.244, 9.393, 9.895], [0.432, 5.543, 13.537], [1.515, 10.292, 10.121], [10.346, 1.708, 9.414], [6.675, 5.392, 9.457], [6.04, 2.754, 12.806], [1.259, 4.335, 6.032], [4.125, 8.691, 8.576], [1.599, 6.064, 9.756], [7.865, 5.227, 7.248], [2.407, 1.551, 6.309], [9.346, 5.368, 13.788], [8.139, 6.291, 13.206], [0.943, 5.465, 8.455], [9.067, 4.085, 7.327], [7.736, 9.166, 9.307], [4.765, 8.871, 13.706], [0.387, 9.993, 7.858], [9.172, 9.123, 12.154], [0.693, 2.667, 21.789], [1.448, 0.438, 5.613], [9.798, 1.911, 11.983], [9.812, 3.327, 17.577], [7.754, 7.709, 8.547], [0.762, 3.696, 10.844], [8.077, 10.421, 8.313], [7.253, 4.52, 10.715], [1.972, 3.8, 11.94], [0.643, 8.482, 5.675], [5.111, 9.277, 6.236], [0.287, 9.986, 6.235], [4.492, 8.036, 7.12], [2.027, 2.975, 5.575], [0.948, 0.635, 8.859], [1.867, 4.512, 7.535], [1.214, 4.111, 13.381], [8.439, 9.6, 24.143], [6.142, 5.755, 21.722], [4.558, 9.593, 25.629], [3.85, 2.812, 18.164], [2.16, 9.716, 20.348], [6.971, 7.818, 20.4], [3.462, 2.508, 22.005], [4.178, 7.618, 17.938], [1.605, 1.426, 17.068], [2.302, 6.025, 20.349], [0.604, 0.839, 25.24], [4.776, 0.79, 21.568], [7.324, 0.851, 23.859], [8.862, 6.14, 22.083], [0.886, 6.046, 21.834], [5.856, 0.846, 25.253], [4.92, 4.266, 21.571], [3.196, 6.084, 24.148], [8.6, 9.625, 21.957], [1.75, 9.586, 25.667], [0.015, 5.763, 17.165], [4.559, 6.088, 25.63], [4.257, 7.339, 19.895], [1.751, 6.084, 25.667], [6.334, 0.802, 20.207], [7.004, 6.1, 25.681], [1.754, 2.585, 25.666], [3.567, 6.126, 22.024], [4.609, 4.344, 23.665], [0.607, 7.837, 25.244], [4.605, 0.841, 23.668], [0.606, 4.336, 25.243], [10.281, 1.749, 16.519], [3.384, 9.724, 21.932], [4.562, 2.596, 25.622], [5.909, 3.538, 19.709], [10.038, 4.527, 21.538], [10.142, 7.718, 21.431], [8.378, 7.859, 16.849], [10.146, 0.862, 21.568], [0.641, 9.612, 21.781], [2.162, 2.688, 20.386], [9.852, 0.851, 23.656], [3.535, 0.966, 19.9], [9.856, 7.845, 23.66], [4.609, 7.836, 23.671], [9.809, 9.6, 25.614], [5.855, 4.346, 25.255], [8.442, 6.1, 24.148], [2.543, 6.445, 18.17], [7.327, 7.848, 23.863], [7.004, 2.597, 25.675], [7.001, 9.597, 25.672], [7.352, 9.657, 18.562], [3.378, 0.817, 17.637], [6.124, 2.537, 21.856], [2.078, 0.836, 23.852], [9.81, 6.094, 25.622], [8.624, 2.601, 21.992], [8.44, 2.6, 24.144], [3.195, 9.587, 24.15], [1.044, 0.904, 19.985], [5.276, 7.489, 21.64], [0.444, 8.377, 17.452], [9.853, 4.348, 23.659], [2.082, 7.835, 23.858], [7.326, 4.353, 23.864], [2.078, 4.336, 23.853], [0.987, 4.336, 19.875], [9.812, 2.596, 25.616], [5.857, 7.844, 25.257], [3.194, 2.588, 24.145], [9.32, 4.933, 18.446], [1.607, 6.22, 16.479], [9.307, 8.938, 17.786], [9.356, 0.133, 17.068], [3.192, 9.411, 18.384], [7.45, 2.409, 20.422], [5.685, 2.777, 17.855], [8.691, 0.969, 20.145], [5.188, 6.211, 16.731], [8.613, 7.794, 12.9], [2.908, 7.747, 16.013], [9.315, 8.798, 19.736], [5.409, 1.104, 17.256], [2.304, 4.705, 16.181], [9.719, 6.196, 19.704], [5.275, 8.832, 16.526], [4.17, 5.996, 14.322], [7.806, 5.334, 17.799], [1.417, 7.869, 20.192], [0.992, 6.502, 14.722], [7.495, 2.218, 13.248], [3.453, 0.183, 15.588], [9.717, 1.744, 14.624], [5.904, 9.529, 21.67], [5.848, 3.802, 16.421], [5.526, 5.358, 15.124], [7.419, 2.342, 18.421], [3.46, 4.335, 20.207], [4.055, 9.036, 15.252], [7.433, 9.546, 20.337], [6.971, 6.232, 14.376], [8.677, 3.889, 19.992]]}, "structure_after_r2SCAN": {"cell_angstrom": [10.5, 10.5, 31.0], "elements": "Si O O O O Si O Si O O O O O O O O Si O O O O Si Si O Si Si Si Si O O O O O O O O O Si O O O Si Si O O O Si O Si Si Si Si O O Si O O O O O O O Si Si O O Si Si O Si O O Hf O O O Hf O O Hf O Hf Hf Hf O O O Hf Hf Hf O O O O O O O O O O O Hf O Hf Hf O O O Hf Hf O Hf O Hf O O O O O Hf Hf O O O O O Hf O O O O Hf Hf O Hf O O O O O O O Hf Hf W W W O O W W O O O O O O O O O O O O O O O O O O W O O W W O O", "tags": "11111001100110100000000001110111011111111100100110011011011010110000000121211111112121121212121212212222112111111121222221222111221221112222122211111111111111111111111111111111", "positions_angstrom": [[1.709, 9.444, 11.503], [6.167, 3.397, 11.278], [8.542, 10.284, 12.956], [2.469, 7.993, 11.3], [4.095, 0.296, 10.416], [8.188, 0.898, 6.968], [1.486, 5.811, 5.319], [3.691, 0.98, 11.825], [0.661, 6.311, 12.099], [5.612, 6.841, 7.315], [10.018, 4.666, 8.578], [8.582, 3.581, 10.359], [5.445, 3.735, 13.776], [2.063, 1.444, 7.939], [8.75, 9.075, 10.567], [3.98, 1.221, 5.99], [5.26, 0.381, 6.561], [0.76, 6.857, 7.634], [5.217, 0.581, 8.161], [10.128, 4.132, 6.072], [8.543, 2.496, 7.294], [6.962, 6.324, 8.114], [1.515, 7.2, 6.228], [6.756, 0.891, 6.156], [4.861, 9.972, 9.27], [2.01, 6.436, 11.214], [9.961, 2.73, 10.595], [8.898, 1.351, 13.208], [9.312, 0.175, 5.994], [2.907, 2.412, 11.729], [7.54, 5.552, 11.862], [2.915, 5.132, 11.659], [3.102, 7.544, 6.442], [0.284, 9.157, 12.205], [5.043, 1.359, 12.632], [2.65, 10.387, 12.46], [6.248, 9.407, 9.893], [0.5, 5.446, 13.455], [1.489, 10.286, 10.129], [10.335, 1.704, 9.377], [6.675, 5.374, 9.448], [6.041, 2.634, 12.724], [1.259, 4.335, 6.032], [4.125, 8.691, 8.576], [1.673, 6.04, 9.721], [7.865, 5.227, 7.248], [2.407, 1.551, 6.309], [9.429, 5.19, 13.621], [8.222, 6.161, 13.17], [0.943, 5.465, 8.455], [9.067, 4.085, 7.327], [7.735, 9.163, 9.305], [5.084, 8.677, 13.343], [0.387, 9.993, 7.858], [9.163, 9.038, 12.141], [1.062, 2.141, 21.574], [1.448, 0.438, 5.613], [9.757, 1.849, 11.927], [10.132, 2.732, 17.526], [7.754, 7.709, 8.547], [0.798, 3.638, 10.817], [8.077, 10.421, 8.313], [7.247, 4.474, 10.689], [2.035, 3.748, 11.883], [0.643, 8.482, 5.675], [5.111, 9.277, 6.236], [0.287, 9.986, 6.235], [4.492, 8.036, 7.12], [2.027, 2.975, 5.575], [0.948, 0.635, 8.859], [1.867, 4.512, 7.535], [1.302, 4.032, 13.324], [8.802, 9.058, 23.903], [6.471, 5.267, 21.458], [4.921, 9.051, 25.389], [4.199, 2.356, 17.89], [2.498, 9.203, 20.13], [7.243, 7.311, 20.065], [3.836, 1.982, 21.767], [4.384, 7.22, 17.738], [1.945, 1.022, 16.738], [2.621, 5.51, 20.122], [0.967, 0.296, 25.0], [5.134, 0.261, 21.323], [7.686, 0.309, 23.619], [9.211, 5.604, 21.838], [1.23, 5.519, 21.613], [6.218, 0.304, 25.013], [5.275, 3.755, 21.322], [3.559, 5.542, 23.908], [8.94, 9.062, 21.691], [2.112, 9.044, 25.427], [0.352, 5.109, 16.928], [4.921, 5.545, 25.39], [4.512, 6.931, 19.683], [2.113, 5.541, 25.427], [6.691, 0.243, 19.954], [7.366, 5.557, 25.441], [2.116, 2.042, 25.426], [3.919, 5.612, 21.781], [4.971, 3.801, 23.425], [0.969, 7.294, 25.004], [4.967, 0.299, 23.428], [0.968, 3.794, 25.003], [10.563, 1.281, 16.335], [3.758, 9.183, 21.685], [4.924, 2.053, 25.382], [6.244, 2.994, 19.468], [10.389, 3.996, 21.318], [10.489, 7.197, 21.201], [8.684, 7.351, 16.539], [10.501, 0.361, 21.319], [0.986, 9.113, 21.552], [2.523, 2.178, 20.166], [10.214, 0.308, 23.416], [3.904, 0.474, 19.66], [10.218, 7.302, 23.42], [4.971, 7.293, 23.431], [10.171, 9.057, 25.374], [6.218, 3.804, 25.015], [8.804, 5.557, 23.908], [2.805, 5.972, 17.991], [7.689, 7.305, 23.623], [7.367, 2.055, 25.435], [7.364, 9.055, 25.432], [7.766, 9.142, 18.294], [3.692, 0.372, 17.362], [6.496, 2.009, 21.614], [2.44, 0.294, 23.612], [10.172, 5.552, 25.382], [8.986, 2.038, 21.752], [8.802, 2.058, 23.904], [3.557, 9.045, 23.91], [1.393, 0.399, 19.745], [5.58, 6.989, 21.397], [0.733, 7.714, 17.267], [10.216, 3.806, 23.419], [2.445, 7.292, 23.618], [7.689, 3.81, 23.624], [2.441, 3.793, 23.613], [1.32, 3.815, 19.667], [10.174, 2.054, 25.376], [6.22, 7.301, 25.017], [3.557, 2.045, 23.905], [9.647, 4.419, 18.24], [1.843, 5.933, 16.296], [9.599, 8.389, 17.529], [9.802, -0.462, 16.748], [3.455, 8.989, 18.159], [7.798, 1.878, 20.171], [6.027, 2.308, 17.565], [9.053, 0.463, 19.875], [5.35, 5.654, 16.721], [8.648, 7.686, 12.897], [3.097, 7.424, 15.901], [9.645, 8.264, 19.493], [5.716, 0.642, 16.933], [2.748, 4.589, 15.728], [10.064, 5.685, 19.477], [5.612, 8.231, 16.207], [4.561, 6.226, 14.256], [8.14, 4.836, 17.591], [1.735, 7.362, 19.993], [1.019, 6.388, 14.652], [7.491, 2.171, 13.257], [3.793, -0.417, 15.392], [9.778, 1.565, 14.535], [6.289, 9.006, 21.47], [6.252, 3.367, 16.155], [5.68, 5.131, 15.022], [7.737, 1.817, 18.155], [3.799, 3.83, 19.977], [4.408, 8.479, 14.918], [7.78, 9.007, 20.095], [7.21, 5.949, 14.467], [8.977, 3.384, 19.797]]}, "run_times": ["melt and quench of 2 cells with the learned potential PET-MAD, 64 runs (176 atoms): 2,266 to 5,828 s each on 4 vCPUs (AMD EPYC, Intel Xeon).", "r²SCAN relaxation, 126 runs (176 atoms): 113 to 816 s each on 16 vCPUs (AMD EPYC, Intel Xeon).", "HSE06 single point, 4 runs (176 atoms): 574 to 992 s each on 16 vCPUs (AMD EPYC, Intel Xeon).", "r²SCAN relaxation (176 atoms): 554 s on 16 vCPUs (AMD EPYC)."]}